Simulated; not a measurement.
{"formula": "K2Mo3As3", "space_group": "P-6m2", "property": "relaxed structure and formation energy", "method": {"name": "r²SCAN+rVV10", "program": "dft", "known_error": "On compounds with a large volume per atom in our tests, it missed measured formation enthalpies by 0.06 eV per atom and volumes by 1.7% on average. Its competing phases and elements may have used any of our builds. Put on one zero, their energies agreed within 0.13 meV per atom in nine of ten, but about one magnetic run in fifty ended in another state."}, "notes": ["A learned potential took the relaxation's first steps, and DFT finished it. No distortion of lower symmetry was looked for, except any that an order of spins or orbitals brings, so the crystal may be unstable against one.", "The hull is built from a list of measured and predicted phases of these elements, in the same method. Most of those were relaxed by a learned potential and then loosely by DFT, which in a few left the potential's cell as it was.", "In our tests the cohesive energies of 22 transition metals missed by 0.4 eV per atom on average, and a compound carries its elements' errors in proportion.", "The states at the Fermi level are averaged over about 0.1 eV.", "A label such as K1 counts that element's sites, in the structure's order.", "The formation energy is relative to bcc K, bcc Mo and grey As.", "Our list of phases has no other structure of this formula, so none was compared."], "structure": {"cell": {"a": 10.086, "c": 4.424}, "sites": [["K", "1a", 0, 0, 0], ["K", "3k", 0.2054, 0.7946, 0.5], ["Mo", "3j", 0.7604, 0.2396, 0], ["Mo", "3k", 0.5777, 0.4223, 0.5], ["As", "3j", 0.4931, 0.5069, 0], ["As", "3k", 0.8416, 0.1584, 0.5]], "relaxed_in": "r²SCAN+rVV10", "before_relaxation": {"source": "a calculated one from the Open Quantum Materials Database", "space_group": "P-6m2", "cell": {"a": 10.242, "c": 4.468}, "sites": [["K", "1a", 0, 0, 0], ["K", "3k", 0.2038, 0.7962, 0.5], ["Mo", "3j", 0.759, 0.241, 0], ["Mo", "3k", 0.5775, 0.4225, 0.5], ["As", "3j", 0.4945, 0.5055, 0], ["As", "3k", 0.8396, 0.1604, 0.5]]}}, "values": {"formation_energy_eV_per_atom": -0.417, "energy_above_hull_meV_per_atom": 0, "cohesive_energy_eV_per_atom": 4.05, "band_gap_eV": 0.0, "states_at_fermi_level_per_eV_per_atom": 0.35, "unenhanced_sommerfeld_coefficient_mJ_per_K2_per_mol_of_atoms": 0.83, "density_g_per_cm3": 5.04, "volume_Å3_per_atom": 24.36, "magnetic_order": "none", "dimensions_of_bonding": 3, "is_polar": false, "nearest_neighbours_Å": {"Mo–As": 2.63, "K–As": 3.26}, "neighbours": {"K1": "6 As at 3.54 Å [KAs₆ trigonal prism]", "K2": "6 As (2 at 3.26 and 4 at 3.38 Å) [distorted KAs₆ trigonal prism]", "Mo1": "4 As at 2.63 Å and 6 Mo (4 at 2.73 and 2 at 2.84 Å)", "Mo2": "4 As (2 at 2.65 and 2 at 2.66 Å) and 6 Mo (2 at 2.69 and 4 at 2.73 Å)", "As1": "4 Mo (2 at 2.63 and 2 at 2.66 Å) and 4 K at 3.38 Å", "As2": "4 Mo (2 at 2.63 and 2 at 2.65 Å) and 4 K (2 at 3.26 and 2 at 3.54 Å)"}, "shortest_distances_of_other_pairs_Å": {"K–Mo": 3.7, "K–K": 3.87}, "lowest_mixture_of_other_formulas": [{"formula": "Mo5As4", "space_group": "I4/m", "share_of_atoms": 0.469, "formation_energy_eV_per_atom": -0.326, "structure_is_from": "the Materials Project"}, {"formula": "K6MoAs4", "space_group": "P6_3mc", "share_of_atoms": 0.458, "formation_energy_eV_per_atom": -0.57, "structure_is_from": "Alexandria"}, {"formula": "Mo", "share_of_atoms": 0.073}], "energy_above_that_mixture_meV_per_atom": -3}, "notes_on_the_results": {"notes": ["Through its 4 As, each Mo shares edges with 4 Mo, and corners with 4 Mo (Mo–As–Mo 61 to 115°). That count leaves out K.", "The relaxed crystal is itself among the listed phases, one from OQMD.", "No lower state came from starting with parallel or opposed spins."]}, "run_times": {"relaxation_and_ground_state": ["r²SCAN+rVV10 single point, 2 runs (16 atoms): 30 s (128 k-points, light settings) and 45 s (45 k-points, spin-polarised) on 4 vCPUs (AMD EPYC).", "r²SCAN+rVV10 single point, 9 runs: from 14 s (16 atoms, 128 k-points, spin-polarised, light settings) to 87 s (32 atoms, 64 k-points, spin-polarised, light settings) on 16 vCPUs (AMD EPYC), summing to 6.1 min.", "r²SCAN+rVV10 relaxation (16 atoms, 144 k-points, 6 steps): 20 s on 16 vCPUs (AMD EPYC).", "r²SCAN+rVV10 single point with band energies (16 atoms, 144 k-points, bands at 88 k-points): 28 s on 16 vCPUs (AMD EPYC).", "Together these used 1.9 vCPU-hours."]}}